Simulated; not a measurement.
{"formula": "Rh2Se", "space_group": "Cmcm", "property": "optical response and colour of a metal", "method": {"name": "r²SCAN+rVV10", "program": "dft", "known_error": "In our tests on 21 metals, its reflectance near 633 nm missed the measured one by 4 percentage points in the median, but by 19 to 28 in copper, TiN and AuAl₂, and in an earlier test by 38 in VN."}, "notes": ["The spectrum is that of independent particles, without local fields or spin–orbit coupling. The free electrons' damping isn't calculated, but taken as 0.1 eV. The transitions between bands are smeared by 0.1 eV, and their lifetimes, which would smooth peaks and dips, are left out.", "A reflectance is a flat surface's at normal incidence, and the colour is that of its mirror reflection in daylight. They and ε are means over polarisations. The film is free-standing and has that mean ε, and the sunlight is AM1.5G. The sphere is far smaller than the wavelength, and a value for a range is a mean over photon energy.", "Local fields would change ε most for light polarised perpendicular to its layers.", "The lowest plasmon is taken as the first energy at which ε₁ rises through zero with an ε₂ under 2, or under 5 if that zero is sharp. The strongest peak of energy loss can lie far higher. Over 8 eV ε₁ often grazes zero, so the plasmon can be many eV wide, and another zero could have counted. Its energy hasn't been tested against measurement."], "structure": {"cell": {"a": 3.713, "b": 14.761, "c": 3.949}, "sites": [["Rh", "4c", 0, 0.0605, 0.25], ["Rh", "4c", 0, 0.4299, 0.25], ["Se", "4c", 0, 0.6657, 0.25]], "relaxed_in": "r²SCAN+rVV10", "starting_structure": "a calculated one from the Alexandria database"}, "values": {"unscreened_plasma_energy_of_free_electrons_eV": 2.67, "least_unscreened_plasma_energy_over_polarisations_eV": 0.8, "polarisation_of_plasmon_and_onset": "along c", "lowest_plasmon_eV": 16.6, "interband_onset_eV": null, "reflectance_percent": {"450 nm": 61, "550 nm": 56, "633 nm": 57, "650 nm": 58}, "permittivity_at_633_nm": {"ε1": 1.1, "ε2": 24}, "interband_ε2": {"0.5 eV": 56, "0.75 eV": 52, "1 eV": 31, "1.25 eV": 29, "1.5 eV": 33, "2 eV": 24, "3 eV": 16, "5 eV": 4.1}, "colour_CIELAB": {"L*": 80, "a*": 1, "b*": -3, "C*": 4}, "sunlight_absorbed_by_an_opaque_piece_percent": 41, "daylight_through_a_10_nm_film_percent": 18, "width_of_hyperbolic_range_eV": 0.0, "absorption_of_a_small_sphere_in_water_um2_per_um3": {"400 to 700 nm": 9.8, "700 to 1350 nm": 3.0}, "mean_interband_ε2_from_800_to_2500_nm": 38}, "ground_state": {"method": "r²SCAN+rVV10", "program": "dft", "energy_above_hull_meV_per_atom": 73, "magnetic_order": "none"}, "notes_on_the_results": {"notes": ["The free electrons' plasma energy is 2.67 eV (2.9 along a, 0.8 along b and 3.5 along c). The plasmon is given for light polarised along c, where the crystal conducts best. That polarisation's ε₁ first rises through zero at 0.57 eV, but with an ε₂ of 87 that is too damped to count as a plasmon. The lowest zero that is sharp, or has little loss, is the plasmon at 16.60 eV.", "For light polarised along c, the ε₂ of the transitions between bands is already over 1 at 0.3 eV, the lowest energy that is looked at, so no onset is given. A clear window, in which it stays under 1 just above the plasmon, is looked for only where the plasmon lies under 5 eV.", "At 633 nm, by axis, ε is −2.0 + 28i along a, 15 + 16i along b and −9.7 + 30i along c. Depending on the polarisation, it reflects 60% along a, 45% along b and 66% along c, a contrast of 21 points.", "Between 0.5 and 5 eV, a small sphere of it in water absorbs with its most prominent peak at 4.80 eV, where its cross-section for each volume is 130 μm² per μm³ and ε is −3.8 + 3.3i for the polarisation that absorbs most. The sphere's plasmon needs ε₁ near −3.5 and a small ε₂.", "From 0.3 eV, the lowest energy that is looked at, to 3.72 eV, ε₁ is negative for one polarisation and positive for another, and that is the widest of several such stretches. But to count as hyperbolic it has to be larger in size than ε₂ in both, and no such range is 0.05 eV wide. Within that stretch it comes nearest at 2.48 eV, where ε is −2.1 + 27i along a, 9.9 + 20i along b and −13 + 26i along c."]}, "run_times": {"this_property": ["r²SCAN+rVV10 single point with independent-particle optics (6 atoms, 540 k-points, 270-point k-mesh for the optics, 104 bands, k·p interpolation between the k-points): 92 s on 4 vCPUs (AMD EPYC)."]}}